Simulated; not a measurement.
{"formula": "CaY5S6", "space_group": "C2/m", "property": "plasma frequency and Fermi velocity", "method": {"name": "r²SCAN", "program": "The DFT code and BoltzTraP2 26.3.1", "known_error": "In our tests on 28 metals, its plasma frequencies missed the measured ones by 13% in the median and were mostly too high, most of all in the magnets Fe and FeSn, at 1.7 and 2.6 times the measured."}, "notes": ["BoltzTraP2 interpolated the bands from 4906 irreducible k-points. The sums over the Fermi surface are at 300 K, without spin–orbit coupling. The plasma frequency is Drude's, unscreened. All electrons are taken to have one mean free path λ, which isn't calculated. Correlations that make electrons heavier are left out."], "values": {"plasma_frequency_eV": 4.77, "rms_fermi_velocity_1e5_m_per_s": 6.9, "resistivity_times_mean_free_path_1e-16_ohm_m2": 16.1, "lowest_plasma_frequency_eV": 4.36, "highest_plasma_frequency_eV": 5.19, "resistivity_times_mean_free_path_along_best_axis_1e-16_ohm_m2": 14.0, "resistivity_times_mean_free_path_along_worst_axis_1e-16_ohm_m2": 18.6}, "structure": {"cell": {"a": 6.779, "b": 11.772, "c": 6.794, "beta": 109.51}, "sites": [["Ca", "2a", 0, 0, 0], ["Y", "2d", 0, 0.5, 0.5], ["Y", "4g", 0, 0.3332, 0], ["Y", "4h", 0, 0.1649, 0.5], ["S", "4i", 0.2506, 0, 0.7516], ["S", "8j", 0.2493, 0.3332, 0.7484]], "relaxed_in": "r²SCAN", "starting_structure": "a calculated one from the Alexandria database"}, "ground_state": {"method": "r²SCAN", "program": "dft", "energy_above_hull_meV_per_atom": 8, "magnetic_order": "none"}, "notes_on_the_results": {"notes": ["The plasma frequency is 5.19 eV at 7° from [101], 4.72 along b and 4.36 at 7° from [10−1], with a root mean square of 4.77. On their own k-mesh, these sums have 0.39 states per eV and atom at the Fermi level.", "The resistivity times λ is 14.0 × 10⁻¹⁶ Ω m² at 5° from [101], 16.3 along b and 18.6 at 5° from [10−1], with a harmonic mean of 16.1."]}, "run_times": {"this_property": ["r²SCAN single point with band energies, 11 runs (12 atoms, 192 k-points): from 13 s (bands at 94 k-points) to 49 s (bands at 1,635 k-points) on 16 vCPUs (AMD EPYC), summing to 4.8 min.", "BoltzTraP2, band interpolation and Boltzmann transport, 4 runs (12 atoms, 6 bands): from 7 s (94 irreducible k-points) to 22 s (1,686 irreducible k-points) on 4 vCPUs (AMD EPYC), summing to 47 s.", "BoltzTraP2, band interpolation and Boltzmann transport (12 atoms, 6 bands, 4,906 irreducible k-points): 53 s on 32 vCPUs (AMD EPYC).", "Together these used 1.8 vCPU-hours."]}}